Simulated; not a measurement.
{"layers_of": "N(CH3)3", "formula": "C3H9N", "series": "Only the coverage changes.", "face": "NiAl(110)", "about": "Part of a network of reactions for the thermal atomic layer deposition of NiAl on itself. The slab was cut from the crystal at rev-vdW-DF2's lattice (a = 2.881 Å), and is 6.2 Å thick, with its lowest 50% of atoms held and Al and Ni outermost. In rev-vdW-DF2 it had the lowest surface energy of 8 endings of 5 low-index faces that aren't polar, each in its smallest cell, at chemical potentials midway between those of the film's equilibria with its two neighbouring solids. In rev-vdW-DF2's tests of this slab with Cl, CO and an adatom, a finer k-mesh than the energies' moved an energy of adsorption by up to 0.02 eV (1.2%), a wider cell (where the site was the same) by 0.01 eV (1.1%), and more held layers by 0.04 eV (2.9%), where the percentages are of those energies' mean size.", "method": "Plane-wave PAW DFT in our DFT code. rev-vdW-DF2 made the structures and vibrations, from starts that learned potentials proposed, and r²SCAN+rVV10, optB88-vdW and RPBE are single points on those structures. optB88-vdW is close kin to rev-vdW-DF2, so their agreement shows little. RPBE has no dispersion, so it binds large fragments too weakly, to the slab and to each other. A star marks what is adsorbed. Energies are electronic, with no zero-point energy unless they say so. PET-MAD ran with D3 dispersion. The slab is Al32Ni32, with its lowest 32 atoms held, in a cell of 0.94 nm² by 25 Å, with a dipole correction. Its k-mesh is 2×2 shifted for structures and 3×3 for energies, which are extrapolated from a Gaussian smearing of 0.2 eV. Each energy had a search for lower electronic states. rev-vdW-DF2's also tested for a magnet, and the other methods have spin only where it found one. Each layer is the lowest that was found with every copy whole and touching the slab, and with no atom of the slab over about 1.8 Å from its site. It has to repeat with the cell, so an order that doesn't fit is missed. Copies may not come within bonding distance, of about 1.25 single bonds, except by metal, Si or B atoms, or as bare P. Nothing here tests a layer against breaking up, or against a compound of the film.", "known_errors": ["Against 9 binding energies of H, O and small molecules on Ru, Rh and Ir, derived from measurements, the mean absolute error was 0.33 eV (29% of the mean size) in rev-vdW-DF2, 0.49 (43%) in r²SCAN+rVV10, 0.33 (29%) in optB88-vdW and 0.29 (25%) in RPBE. In rev-vdW-DF2, all of them were too strong. RPBE's error is mostly that of NH₃ and two alkanes, which it binds too weakly or not at all. In rev-vdW-DF2, 7 differences between them of over 0.2 eV (0.61 on average) were 25% off, and 100% had the right sign. So rev-vdW-DF2 missed our pass mark (0.2 eV and 25%, with differences under 50% off and 85% right in sign). Trends between faces are barely tested. No measured case had a halogen, a precursor or a large ligand, or was on Mo or a compound.", "Against the 7 densest layers seen in vacuum on Ru and Rh, the mean absolute error was 0.10 of a layer (17% of the mean size) in rev-vdW-DF2, 0.14 (23%) in r²SCAN+rVV10, 0.10 (17%) in optB88-vdW and 0.08 (14%) in RPBE. Ours end where one more molecule binds by under 30 kT, partly at assumed temperatures, and Cl's and Br's were 56% and 31% too dense in rev-vdW-DF2, though slow sticking may limit the measured ones. Against 2 measured falls of binding with coverage on Ru, the mean absolute error was 0.18 eV (41% of the mean size) in rev-vdW-DF2, 0.15 (34%) in r²SCAN+rVV10, 0.18 (40%) in optB88-vdW and 0.07 (16%) in RPBE. So rev-vdW-DF2 met our pass mark (20% in the layers, and 0.2 eV and 50% in the falls). No measured case was of a large ligand, or on Mo or a compound.", "For 42 random fragments and faces, a search twice as long from another seed differed by 0.010 eV a copy on average over 216 counts (4% of their mean change with coverage), and 0.24 at worst, where no atom of the slab had moved by over 0.8 Å. Where one had, it was 0.037 eV a copy on average over 69 counts (11% of their mean change with coverage), and 0.23 at worst.", "In 54 random cases with no spin in the narrower cells, VASP's r²SCAN+rVV10 gave the changes in a copy's mean energy with coverage within 0.011 eV of this program's on average (2.4% of their mean size), and 0.05 eV at worst."], "search": "At each count the learned potential PET-MAD began 80 to 96 relaxations, of ordered and random arrangements and of changes to the lowest. Another learned potential also ranked the lowest, with short anneals. DFT relaxed up to 4 of each count, and a lower one may exist.", "reaction": "N(CH3)3(g) → N(CH3)3*", "how_to_read": "A further copy's energy is the mean for those added since the row before. Structures have z from the clean slab's highest atom, and leave out H. Distances between copies leave out H.", "clean_face_in_rev-vdW-DF2": {"sides_Å": [[9.98, 0.0], [-3.33, 9.41]], "repeats_of_its_smallest_cell": 8, "work_function_eV": 4.89, "highest_atoms_Å": "Al 5.82 4.70 -2.10; Al 0.83 4.70 -2.10; Al 4.16 2.35 -2.10; Al 7.48 0.00 -2.10; Al 9.15 2.35 -2.10; Al 2.49 0.00 -2.10; Al 2.49 7.06 -2.10; Al 7.48 7.06 -2.10; Ni 4.99 7.06 -2.13; Ni 0.00 7.06 -2.13; Ni 3.33 4.70 -2.13; Ni 6.65 2.35 -2.13; Ni 8.32 4.70 -2.13; Ni 1.66 2.35 -2.13; Ni 4.99 0.00 -2.13; Ni 9.98 0.00 -2.13; Al 4.16 5.88 0.00; Al -0.83 5.88 0.00; Al 2.49 3.53 0.00; Al 5.82 1.18 0.00; Al 7.48 3.53 0.00; Al 0.83 1.18 0.00; Al 0.83 8.23 0.00; Al 5.82 8.23 0.00; Ni 6.65 5.88 -0.18; Ni 1.66 5.88 -0.18; Ni 4.99 3.53 -0.18; Ni 8.32 1.18 -0.18; Ni 0.00 3.53 -0.18; Ni 3.33 1.18 -0.18; Ni 3.33 8.23 -0.18; Ni -1.66 8.23 -0.18"}, "layers": [{"copies": 1, "per_nm²": 1.1, "each_further_copy_eV": {"rev-vdW-DF2": -1.01, "r²SCAN+rVV10": -1.11, "optB88-vdW": -1.09, "RPBE": -0.15, "range": "0.96 eV, 114% of their mean size (0.10 eV without RPBE)", "signs": "agree"}, "in_rev-vdW-DF2": {"copies_by_their_bonds": {"N to 1 Al": 1}, "bonds_to_the_slab_Å": {"N–Al": "2.22"}, "mean_bader_charge_e": -0.09, "work_function_eV": 3.67, "largest_move_of_a_slab_atom_Å": 0.33, "structure_Å": "C 1.94 0.34 3.06; N 0.83 1.17 2.55; C 0.99 2.55 3.06; C -0.45 0.63 3.06"}}, {"copies": 2, "per_nm²": 2.1, "each_further_copy_eV": {"rev-vdW-DF2": -0.78, "r²SCAN+rVV10": -0.85, "optB88-vdW": -0.89, "RPBE": 0.22, "range": "1.11 eV, 162% of their mean size (0.11 eV without RPBE)", "signs": "differ, but only by RPBE's"}, "mean_of_all_copies_eV": {"rev-vdW-DF2": -0.89, "r²SCAN+rVV10": -0.98, "optB88-vdW": -0.99, "RPBE": 0.04}, "in_rev-vdW-DF2": {"copies_by_their_bonds": {"N to 1 Al": 2}, "bonds_to_the_slab_Å": {"N–Al": "2.29"}, "to_the_nearest_other_copy_Å": "3.71", "mean_bader_charge_e": -0.11, "work_function_eV": 2.97, "largest_move_of_a_slab_atom_Å": 0.29, "structure_Å": "C 2.19 0.90 3.07; N 0.83 1.19 2.58; C 0.39 2.52 3.06; C -0.10 0.17 3.09; C 5.55 5.65 3.07; N 4.18 5.90 2.58; C 3.70 7.21 3.06; C 3.28 4.85 3.10"}}], "denser_layers": "With 3 copies DFT's relaxations left no such layer: a copy rose out of contact with the slab (3 starts). So the last row is where the search ended, and a real layer may saturate before or after it.", "whether_the_methods_agree_on_further_copies": {"margin_eV": 0.05, "on_each_member's_sign": {"agree": 1, "disagree": 1}, "on_each_pair's_order": {"agree": 1, "disagree": 0}}, "run_times": ["a search for a fragment's layers with the learned potential PET-MAD (116 atoms): 658 s on 16 vCPUs (AMD EPYC).", "anneals by molecular dynamics, and relaxations with a learned potential, and not DFT, 3 runs (77 to 103 atoms): 99 to 106 s each on one shared H100.", "relaxations with a learned potential, and not DFT, 3 runs (77 to 103 atoms): 1 to 2 s each on one shared H100.", "rev-vdW-DF2 relaxation of a slab in our DFT code, 11 runs (64 to 103 atoms): 23 to 171 s each on 16 vCPUs (AMD EPYC).", "rev-vdW-DF2 single point on a slab in our DFT code, with a search for lower electronic states, 4 runs (64 to 90 atoms): 12 to 166 s each on 16 vCPUs (AMD EPYC).", "r²SCAN+rVV10 single point on a slab in our DFT code, with a search for lower electronic states, 3 runs (64 to 90 atoms): 68 to 84 s each on 16 vCPUs (AMD EPYC).", "optB88-vdW single point on a slab in our DFT code, with a search for lower electronic states, 3 runs (64 to 90 atoms): 25 to 33 s each on 16 vCPUs (AMD EPYC).", "RPBE single point on a slab in our DFT code, with a search for lower electronic states, 3 runs (64 to 90 atoms): 17 to 24 s each on 16 vCPUs (AMD EPYC)."]}